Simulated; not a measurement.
{"formula": "CsI", "space_group": "Pm-3m", "property": "the elastic constants, and the bulk, shear and Young's moduli", "method": {"name": "small strains, starting from the crystal as relaxed in r²SCAN+D4", "program": "our DFT code", "run_in": "r²SCAN+D4", "as_run": ["Our DFT code strained the relaxed crystal, in r²SCAN+D4."], "in_general": "The cell is strained slightly along each independent direction, its atoms are relaxed, and the elastic constants are read from the stresses, in the ground state's own method and magnetic order. The moduli are Hill's means for a dense polycrystal at 0 K. They say how a perfect crystal gives at first, and nothing of when it yields or breaks. Our DFT code, VASP or ABINIT gives the forces and stresses, and our own scripts fit the constants to them. Outside our DFT code they also relax the atoms, and they correct VASP's stress for its cutoff."}, "notes": ["Our DFT code strained the relaxed crystal, in r²SCAN+D4."], "values": {"bulk_modulus_in_GPa": 13, "shear_modulus_in_GPa": 8, "Young's_modulus_in_GPa": 20}, "structure": {"cell": {"a": 4.583}, "sites": [["Cs", "1a", 0, 0, 0], ["I", "1b", 0.5, 0.5, 0.5]], "relaxed_in": "r²SCAN+D4", "starting_structure": "a measured one from the Crystallography Open Database"}, "notes_on_the_results": {"notes": ["Elastic constants in GPa (atoms relaxed under strains of about 1%): C₁₁ = 25.1, C₁₂ = 6.8, C₄₄ = 7.3.", "A polycrystal, by Hill's mean: bulk modulus 12.9 GPa, shear modulus 8.0 GPa, Young's modulus 19.9 GPa, Poisson's ratio 0.24.", "A scan of these strained cells with the program dftd4 found no sharp step in D4."]}, "run_times": {"this_calculation": ["Our DFT code, r²SCAN+D4 relaxation in a fixed cell for the elastic constants, 3 runs (2 atoms, 256 k-points, 1 step): 2 to 6 s each on 4 vCPUs, summing to 12 s.", "dftd4, D4 dispersion coefficients under strain (2 atoms): 1 s on 4 vCPUs (AMD EPYC).", "Together these used 52 vCPU-seconds."]}}